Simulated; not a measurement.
{"formula": "FeB", "space_group": "Pnma", "property": "orbital make-up of the electronic states", "method": {"name": "r²SCAN, with Löwdin's projections of the states", "program": "our DFT code", "known_error": "In our tests on 61 crystals, our DFT code and VASP agreed within 0.05 eV on a centre and 1 point on a share nine times in ten, but another choice of orbitals often changes a share by 10 to 60% of itself, and typically moves a centre by 0.1 eV, or by 0.3 for an early metal's d and 0.7 for a metal's p."}, "notes": ["Our DFT code projects the states on free atoms' orbitals, made orthogonal by Löwdin's method, and our own script averages over energy, so counts and shares are approximate.", "A shell's centre is the mean energy of the middle 80% of its filled states, over all its element's atoms, and its marks are the means around their 10% and 90% points. Its count includes its share of the bonds, so a formally empty shell has one too.", "Energies are from the Fermi level, and states are counted down to −12 eV, or −17 for B 2p. A shell may have gaps between its marks, so its centre is a mean and needn't be a level. Weight in a distant band can pull a mark far out, and the centre too.", "Densities of states are of both spins, and are converged to about 5%, except beside narrow peaks and in dips. Those at the Fermi level are averaged over about 0.1 eV, so beside a steep edge they take in its tail.", "The rest of the states lies in shells that aren't named, such as most elements' outer s, or in no orbital, as between the atoms. Most metals' empty p shells aren't projected on, so their neighbours' counts and shares take in part of that weight.", "The remaining notes are on the crystal's structure and ground state.", "A real form can lie above another if it is made at high pressure or temperature. DFT can also misrank two forms, as r²SCAN puts rutile above anatase, and hcp Co above bcc.", "r²SCAN puts the magnetic metals Cr, Fe and Co too low in energy beside many of their compounds, so one that has been made can seem unstable, most of all where that element is among its competing phases.", "r²SCAN can give a metal moments that are too large, or that the real one lacks, and can choose the wrong order."], "caution": "The crystal's structure or ground state is in some doubt; see the notes after the results.", "values": {"filled_shells": {"Fe 3d": {"electrons_per_atom": 6.7, "centre_eV": -3.15, "lower_mark_eV": -6.0, "upper_mark_eV": -0.9}, "B 2p": {"electrons_per_atom": 2.7, "centre_eV": -5.72, "lower_mark_eV": -10.2, "upper_mark_eV": -2.2}}, "states_at_the_fermi_level_per_eV_per_atom": 0.42, "mean_states_per_eV_per_atom_in_ranges_from_the_fermi_level": {"−1.5 to 0 eV": 0.49, "−0.3 to 0 eV": 0.38, "0 to 0.3 eV": 0.38, "0 to 1.5 eV": 0.6}, "shares_at_the_fermi_level_percent": {"Fe 3d": 83, "B 2p": 14, "the rest": 3}, "states_at_the_fermi_level_per_eV_per_atom_of_its_element": {"Fe 3d": 0.69, "B 2p": 0.11}}, "structure": {"cell": {"a": 5.488, "b": 2.926, "c": 4.05}, "sites": [["Fe", "4c", 0.1806, 0.25, 0.1207], ["B", "4c", 0.0357, 0.25, 0.6156]], "relaxed_in": "r²SCAN", "starting_structure": "a measured one from the Crystallography Open Database"}, "ground_state": {"method": "r²SCAN", "program": "our DFT code", "energy_above_hull_meV_per_atom": 20, "magnetic_order": "antiferromagnetic"}, "notes_on_the_results": {"notes": ["Within 1.5 eV of the Fermi level the density of states, per eV and atom and averaged over about 0.1 eV, is highest (0.76) at +1.10 eV. Within 1.5 eV of the Fermi level it is lowest (0.35) at −0.35 eV.", "The remaining notes are on the crystal's structure and ground state.", "The crystal lies 20 meV per atom above another structure of this formula, one from the Materials Project in space group Cmcm.", "In its magnetic order, a distortion strains the crystal by up to 0.3% and shifts atoms by up to 0.04 Å, which is averaged out in the structure that is given."]}, "run_times": {"this_property": ["Our DFT code, r²SCAN single point with density of states (16 atoms, 432 k-points, 2,112-point k-mesh for the density of states, spin-polarised): 2.3 min on 16 vCPUs (Intel Xeon)."]}}